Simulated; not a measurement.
{"formula": "Y2Mn2C3", "space_group": "C2/m", "property": "magnetocrystalline anisotropy and orbital moments", "method": {"name": "r²SCAN with spin–orbit coupling, in the projected form, by second variation, summed by tetrahedra", "program": "dft", "known_error": "On 20 ferromagnetic metals in our tests, given their measured structures and orders, it had the measured easy direction for 16 and the anisotropy constant within a factor of two for 10, but another order can reverse its sign. r²SCAN has no unique form for spins that can tilt. On 60 random magnets with small cells, in the DFT code but with smearing, older PAW data and coarser k-meshes, the spin–orbit part in its multicollinear form, which we trust less, differed from the projected form's by a median of 21%, and had the other sign for 6. In the projected form, second variation came within 10% of self-consistent runs for 56 of the 58 of those that had both."}, "notes": ["In the calculated order, spins are opposed in all of the Mn–Mn pairs at 2.48 Å and in none at 3.36 Å. The real crystal's pattern can be another.", "The anisotropy is for 0 K, and includes the dipolar energy. We haven't tested the orbital moments against measurements.", "An element's sites are numbered as they come in the structure.", "The remaining notes are on the crystal's structure and ground state.", "r²SCAN can give a metal moments that are too large, or that the real one lacks, and can choose the wrong order."], "values": {"anisotropy_constant_MJ_per_m3": 0.18, "anisotropy_energy_meV_per_magnetic_atom": 0.05, "easy_axis": "[0.26 0 1]", "hard_axis": "[401]", "direction_is_clear_of_the_k_point_error": true, "orbital_moments_μB": {"spins along [0.26 0 1]": {"Mn": -0.002}, "spins along b": {"Mn": 0.001}}}, "structure": {"cell": {"a": 10.329, "b": 3.363, "c": 6.19, "beta": 123.27}, "sites": [["Y", "4i", 0.4265, 0, 0.6664], ["Mn", "4i", 0.1995, 0, 0.0826], ["C", "2a", 0, 0, 0], ["C", "4i", 0.1922, 0, 0.7433]], "relaxed_in": "r²SCAN", "starting_structure": "a calculated one from the Open Quantum Materials Database"}, "ground_state": {"method": "r²SCAN", "program": "dft", "energy_above_hull_meV_per_atom": 59, "magnetic_order": "antiferromagnetic"}, "notes_on_the_results": {"notes": ["Spin–orbit coupling is added to the collinear state by second variation. In r²SCAN the spin moments within atomic spheres are Mn ±1.56, C2 ±0.09 μB.", "The easiest direction is [0.26 0 1]. Spins along b cost 0.050 meV per magnetic atom more, and along [401], the hardest, 0.073. The barrier between the first two is K = 0.178 MJ/m³, to within about 0.039 from the k-points and how they are summed.", "In meV per magnetic atom, the energy along b less that along [0.26 0 1] is made of +0.046 from spin–orbit coupling in second variation with smearing, +0.001 from removing the smearing and +0.003 from the dipolar fields between the atoms (without a sample's shape). Half the change in each element's spin–orbit energy is Y +0.010, Mn +0.039, C +0.000. That splits what two elements cause together equally between them, and would add up to the first part if second order were exact.", "Orbital moments are means over a site's atoms, projected on orthogonalised (Löwdin) atomic orbitals, in second variation, and positive where parallel to the atom's spin.", "The dipolar part is summed over the spin density of the run without spin–orbit coupling. It leaves out each atom's field on itself, taking an atom to be all the points that lie nearest to it. With touching spheres as the atoms, it would be +0.005 meV per magnetic atom, in place of +0.003.", "In its projected form, r²SCAN sees the spin density only along the direction that is being tested, so a tilt of the spins away from that direction has no exchange field.", "The finest k-mesh has 12,150 points. The directions' energies are summed on it by tetrahedra, which have no smearing but converge more slowly with the k-mesh. The density, the spin and orbital moments and the elements' shares have a Gaussian smearing of 0.1 eV. The PAW data and the cutoff, of 528 eV, are the defaults of the DFT code.", "The remaining notes are on the crystal's structure and ground state.", "Another structure of this formula, one built by analogy with a form of Y₂Cr₂C₃, in space group C2/m too but with its atoms arranged differently, lies 31 meV per atom below the crystal."]}, "run_times": {"this_property": ["r²SCAN single point (7 atoms, 450 k-points, spin-polarised): 36 s on 4 vCPUs (Intel Xeon).", "NumPy and SciPy, dipolar sum over the spin density: 4 s on 4 vCPUs (Intel Xeon).", "r²SCAN single point with force-theorem magnetic anisotropy, continued from the converged state, 2 runs (7 atoms, 450 k-points, spin-polarised): 6.4 min (3,600-point k-mesh for the non-self-consistent bands) and 15 min (12,150-point k-mesh for the non-self-consistent bands) on 4 vCPUs (Intel Xeon).", "Together these used 89 vCPU-minutes."]}}